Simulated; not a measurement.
{"formula": "MgAu8Al2", "space_group": "P-1", "property": "Mössbauer parameters", "of": {"nucleus": "197Au"}, "method": {"name": "r²SCAN", "program": "dft", "known_error": "Those of linear gold(I) were 11 to 38% too small, and those of square-planar gold(III) up to 1.9 mm/s off, most of all where the measured one is near zero."}, "notes": ["Spin–orbit coupling is left out, which can move the gradients at and beside Au. In our tests it moved some heavy elements' by next to nothing, and Bi's in Bi₂Se₃ by over half.", "Where the asymmetry is near 1, the signs and Vzz's axis say little."], "structure": {"cell": {"a": 4.857, "b": 6.026, "c": 7.439, "alpha": 108.55, "beta": 105.72, "gamma": 99}, "sites": [["Mg", "1a", 0, 0, 0], ["Au", "2i", 0.184, 0.9653, 0.3805], ["Au", "2i", 0.2157, 0.452, 0.3424], ["Au", "2i", 0.299, 0.6464, 0.0444], ["Au", "2i", 0.3687, 0.8559, 0.7594], ["Al", "2i", 0.2641, 0.3761, 0.6823]], "relaxed_in": "r²SCAN", "starting_structure": "a calculated one from the Alexandria database"}, "values": {"sites": {"Au1": {"isomer_shift_mm_per_s": null, "quadrupole_splitting_mm_per_s": -1.96, "Vzz_1e21_V_per_m2": -16.5, "asymmetry": 0.86, "Vzz_axis": "towards a neighbouring Au"}, "Au2": {"isomer_shift_mm_per_s": null, "quadrupole_splitting_mm_per_s": 1.14, "Vzz_1e21_V_per_m2": 10.0, "asymmetry": 0.66, "Vzz_axis": "at 67° to its shortest bond (to Al)"}, "Au3": {"isomer_shift_mm_per_s": null, "quadrupole_splitting_mm_per_s": 0.86, "Vzz_1e21_V_per_m2": 8.12, "asymmetry": 0.13, "Vzz_axis": "at 41° to its shortest bond (to Al)"}, "Au4": {"isomer_shift_mm_per_s": null, "quadrupole_splitting_mm_per_s": -1.33, "Vzz_1e21_V_per_m2": -11.9, "asymmetry": 0.54, "Vzz_axis": "at 48° to its shortest bond (to Al)"}}}, "ground_state": {"method": "r²SCAN", "program": "dft", "energy_above_hull_meV_per_atom": 12, "magnetic_order": "none"}, "notes_on_the_results": {"notes": ["The parameters are for atoms at rest. Velocities are for the γ ray of 77.3 keV. The splitting has the sign of eQVzz, for the ground level's tabulated quadrupole moment Q of +547 mb (Stone, IAEA, INDC(NDS)-0833, 2021). A site's number counts its element's sites in the structure's order.", "At Au1 the isomer shift comes out as +2.06 mm/s.", "At Au2 the isomer shift comes out as +1.66 mm/s.", "At Au3 the isomer shift comes out as +1.89 mm/s.", "At Au4 the isomer shift comes out as +0.53 mm/s.", "By Löwdin's projections in the DFT code, Au1's d orbitals hold 9.71 electrons, and dxy + dx²−y² − (dxz + dyz)/2 − dz² is +0.03, with z along the axis of Vzz; Au2's d orbitals hold 9.70 electrons, and dxy + dx²−y² − (dxz + dyz)/2 − dz² is −0.03, with z along the axis of Vzz; Au4's d orbitals hold 9.76 electrons, and dxy + dx²−y² − (dxz + dyz)/2 − dz² is +0.04, with z along the axis of Vzz. These counts move charge from anions to cations, so they compare only between sites with like neighbours, and to about 0.03 electron. A positive imbalance makes Vzz more positive, but uneven p orbitals, which aren't counted, often outweigh it.", "The isomer shift is against a source in Pt, from the density at the nucleus by a straight line that is fitted to the measured shifts of 12 sites. It misses those by nearly a fifth of their range, so the shift isn't given as a value."]}, "run_times": {"this_property": ["r²SCAN single point with electric field gradients (11 atoms, 1,040 k-points): 41 s on 16 vCPUs (Intel Xeon).", "r²SCAN single point with electric field gradients on a coarser k-mesh as a check (11 atoms, 539 k-points): 1.7 min on 4 vCPUs (Intel Xeon).", "r²SCAN single point (11 atoms, 539 k-points): 28 s on 16 vCPUs (AMD EPYC).", "Together these used 25 vCPU-minutes."]}}